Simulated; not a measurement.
{"formula": "Cs6Pb2O5", "space_group": "P-1", "property": "electric field gradients and quadrupole couplings", "method": {"name": "r²SCAN+rVV10", "program": "dft", "known_error": "In our tests on 74 crystals, 83 quadrupole couplings of various elements lay typically 10% from the measured ones, and within 25% four times in five, though small ones can be far off."}, "notes": ["The gradients are for atoms at rest. Vzz is the tensor's principal value of largest size. A coupling is the size of eQVzz/h, for the isotope's tabulated quadrupole moment Q (Stone, IAEA, INDC(NDS)-0833, 2021). A site's number counts its element's sites in the structure's order.", "Spin–orbit coupling is left out, which can move the gradients at and beside Pb. In our tests it moved some heavy elements' by next to nothing, and Bi's in Bi₂Se₃ by over half.", "We haven't compared a gradient at Pb1 and Pb2 with measurement, so the known error doesn't cover it.", "The remaining notes are on the crystal's structure and ground state.", "The gap in r²SCAN+rVV10 is typically 20 to 30% too narrow, by our tests."], "caution": "Some of these results are doubtful; see the notes after them.", "values": {"sites": {"Cs1": {"Vzz_1e21_V_per_m2": -10.5, "asymmetry": 0.66, "isotope": "133Cs", "quadrupole_coupling_size_MHz": 0.869, "highest_NQR_line_MHz": 0.178}, "Cs2": {"Vzz_1e21_V_per_m2": -19.5, "asymmetry": 0.85, "isotope": "133Cs", "quadrupole_coupling_size_MHz": 1.61, "highest_NQR_line_MHz": 0.319}, "Cs3": {"Vzz_1e21_V_per_m2": -16.9, "asymmetry": 0.63, "isotope": "133Cs", "quadrupole_coupling_size_MHz": 1.4, "highest_NQR_line_MHz": 0.288}, "Cs4": {"Vzz_1e21_V_per_m2": -10.1, "asymmetry": 0.63, "isotope": "133Cs", "quadrupole_coupling_size_MHz": 0.842, "highest_NQR_line_MHz": 0.173}, "Cs5": {"Vzz_1e21_V_per_m2": -10.4, "asymmetry": 0.86, "isotope": "133Cs", "quadrupole_coupling_size_MHz": 0.862, "highest_NQR_line_MHz": 0.17}, "Cs6": {"Vzz_1e21_V_per_m2": 13.1, "asymmetry": 0.11, "isotope": "133Cs", "quadrupole_coupling_size_MHz": 1.08, "highest_NQR_line_MHz": 0.232}, "Pb1": {"Vzz_1e21_V_per_m2": -33.8, "asymmetry": 0.7}, "Pb2": {"Vzz_1e21_V_per_m2": 36.0, "asymmetry": 0.97}, "O1": {"Vzz_1e21_V_per_m2": 7.78, "asymmetry": 0.07, "Vzz_axis": "towards a neighbouring Pb", "isotope": "17O", "quadrupole_coupling_size_MHz": 4.82, "highest_NQR_line_MHz": 1.44}, "O2": {"Vzz_1e21_V_per_m2": 7.06, "asymmetry": 0.05, "Vzz_axis": "towards a neighbouring Pb", "isotope": "17O", "quadrupole_coupling_size_MHz": 4.37, "highest_NQR_line_MHz": 1.31}, "O3": {"Vzz_1e21_V_per_m2": -6.62, "asymmetry": 0.74, "Vzz_axis": "at 90° to its shortest bond (to Pb)", "isotope": "17O", "quadrupole_coupling_size_MHz": 4.1, "highest_NQR_line_MHz": 1.13}, "O4": {"Vzz_1e21_V_per_m2": 6.76, "asymmetry": 0.48, "Vzz_axis": "towards a neighbouring Pb", "isotope": "17O", "quadrupole_coupling_size_MHz": 4.19, "highest_NQR_line_MHz": 1.21}, "O5": {"Vzz_1e21_V_per_m2": 7.92, "asymmetry": 0.17, "Vzz_axis": "towards a neighbouring Pb", "isotope": "17O", "quadrupole_coupling_size_MHz": 4.9, "highest_NQR_line_MHz": 1.46}}}, "structure": {"cell": {"a": 6.958, "b": 7.963, "c": 13.578, "alpha": 76.66, "beta": 83.16, "gamma": 88.23}, "sites": [["Cs", "2i", 0.076, 0.4065, 0.1408], ["Cs", "2i", 0.1089, 0.9045, 0.122], ["Cs", "2i", 0.1959, 0.0492, 0.3773], ["Cs", "2i", 0.2055, 0.5393, 0.3776], ["Cs", "2i", 0.2992, 0.6987, 0.6207], ["Cs", "2i", 0.4003, 0.3806, 0.8974], ["Pb", "2i", 0.2638, 0.2048, 0.6418], ["Pb", "2i", 0.3865, 0.8718, 0.8503], ["O", "2i", 0.0594, 0.2402, 0.531], ["O", "2i", 0.1162, 0.3612, 0.7382], ["O", "2i", 0.1607, 0.9459, 0.7375], ["O", "2i", 0.2149, 0.6937, 0.9689], ["O", "2i", 0.4552, 0.3095, 0.2242]], "relaxed_in": "r²SCAN+rVV10", "starting_structure": "a guess, made by putting other elements into another crystal's structure, and relaxing or resizing it with learned potentials"}, "ground_state": {"method": "r²SCAN+rVV10", "program": "dft", "energy_above_hull_meV_per_atom": 0, "magnetic_order": "none"}, "notes_on_the_results": {"notes": ["By Löwdin's projections, O1's p orbital along the axis of Vzz holds 1.51 electrons, and the two across it 1.71 each on average; O2's p orbital along the axis of Vzz holds 1.51 electrons, and the two across it 1.70 each on average; O5's p orbital along the axis of Vzz holds 1.51 electrons, and the two across it 1.71 each on average. These counts move charge from anions to cations, so they compare only between sites with like neighbours, and to about 0.03 electron. In our tests an imbalance of under 0.2 electron followed the gradient poorly.", "Where the asymmetry is near 1, Vzz's sign and axis say little."]}, "run_times": {"this_property": ["r²SCAN+rVV10 single point with electric field gradients (26 atoms, 60 k-points): 48 s on 16 vCPUs (Intel Xeon).", "r²SCAN+rVV10 single point (26 atoms, 60 k-points): 55 s on 16 vCPUs (Intel Xeon).", "Together these used 27 vCPU-minutes."]}}